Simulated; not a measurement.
{"formula": "Ba2SmInTe5", "space_group": "Cmc2_1", "property": "relaxed structure and ground state", "method": {"name": "rev-vdW-DF2", "program": "VASP 6.6.1", "in_general": "The crystal is relaxed with density functional theory in VASP, a plane-wave PAW code, using rev-vdW-DF2, a nonlocal van der Waals functional, with spin. DFT starts from a learned potential's guess (PET-MAD or PET-OMat) where that lies near the starting structure, and from the starting structure too where the guess goes far. A few collinear magnetic orders are tried wherever a moment survives, and the relaxation keeps the starting symmetry unless such an order lowers it. All this is at 0 K, for perfectly ordered crystals, without zero-point energy, spin–orbit coupling or a Hubbard U. VASP gives the energies, forces and stresses, and our own optimiser moves the atoms and the cell, with the stress corrected for the finite cutoff.", "caveats": ["Sm's empty 4f level may really lie below the conduction band, and narrow the gap.", "Holding 4f in the core can leave false steps in formation energy against La and Lu, which keep it in the valence. We haven't measured them in rev-vdW-DF2. A frozen 4f shell overstates the lanthanides' contraction. In our r²SCAN tests against measured cells, insulators' volumes were typically 2% too large with Pr or Nd and 1 to 2% too small with Dy to Tm, against 0.5% too large with Y, La or Lu.", "Spin–orbit coupling, which is left out, may narrow or close this gap. In our tests on 257 tellurides, pooled over methods from PBE and r²SCAN to hybrids and G₀W₀, it took 0.2 eV off the gap in the median, and up to 0.6.", "Our PAW files hold the 4f electrons of Sm in the core, as those of a trivalent ion, so its 4f moments and levels are left out unless a method treats that shell by name."]}, "notes": ["Sm is calculated as trivalent, with its 4f electrons held in the core, so their moment and levels are left out."], "structure": {"cell": {"a": 4.573, "b": 20.262, "c": 14.113}, "sites": [["Ba", "4a", 0, 0.1188, 0], ["Ba", "4a", 0, 0.1296, 0.3666], ["Sm", "4a", 0, 0.2093, 0.6663], ["In", "4a", 0, 0.4447, 0.2466], ["Te", "4a", 0, 0.0476, 0.6265], ["Te", "4a", 0, 0.2922, 0.0185], ["Te", "4a", 0, 0.3103, 0.3231], ["Te", "4a", 0, 0.3589, 0.6813], ["Te", "4a", 0, 0.4954, 0.9225]], "relaxed_in": "rev-vdW-DF2", "starting_structure": "a measured one from the Crystallography Open Database", "before_relaxation": {"space_group": "Cmc2_1", "cell": {"a": 4.535, "b": 20.151, "c": 14.086}, "sites": [["Ba", "4a", 0, 0.1184, 0], ["Ba", "4a", 0, 0.1293, 0.3657], ["Sm", "4a", 0, 0.2089, 0.6646], ["In", "4a", 0, 0.444, 0.2475], ["Te", "4a", 0, 0.0476, 0.631], ["Te", "4a", 0, 0.2924, 0.0178], ["Te", "4a", 0, 0.3107, 0.3205], ["Te", "4a", 0, 0.3584, 0.6809], ["Te", "4a", 0, 0.496, 0.9199]]}}, "values": {"volume_Å3_per_atom": 36.32, "density_g_per_cm3": 5.98, "formation_energy_eV_per_atom": -1.338, "band_gap_eV": 0.55, "least_direct_gap_eV": 0.55, "magnetic_order_without_4f_moments": "none"}, "measured": ["Measured at 153 K: a = 4.535 Å, b = 20.151 Å and c = 14.086 Å (Yin et al., Inorganic Chemistry, 2012; COD 4330902). The relaxed volume is 1.6% larger. In the measured cell, the relaxed fractional coordinates put every atom within 0.07 Å of its measured place."], "notes_on_the_results": {"notes": ["Relaxed Ba₂SmInTe₅: space group Cmc2_1, 18 atoms in the primitive cell, 36.32 Å³ per atom, 5.98 g/cm³", "Neighbours: Ba1 and Ba2 have 8 Te at 3.46 to 4.03 Å. Sm has 6 Te at 3.04 to 3.32 Å [SmTe₆ octahedron, angles 83 to 95°]. In has 4 Te (1 at 2.76, 2 at 2.85 and 1 at 2.93 Å) [InTe₄, with angles of 94, 106, 107 and 121°]. Te1 has 2 In at 2.85 Å (107° apart), 1 Sm at 3.32 Å and 2 Ba at 3.81 and 4.03 Å. Te2 has 2 Sm at 3.10 Å (95° apart) and 3 Ba (2 at 3.51 and 1 at 3.52 Å). Te3 has 1 In at 2.93 Å, 2 Sm at 3.21 Å and 3 Ba (2 at 3.68 and 1 at 3.71 Å). Te4 has 1 Sm at 3.04 Å and 4 Ba (2 at 3.46 and 2 at 3.48 Å). Te5 has 1 In at 2.76 Å and 4 Ba (2 at 3.50 and 2 at 3.56 Å).", "Formation energy: −1.338 eV per atom, from bcc Ba (space group Im-3m), rhombohedral Sm (space group R-3m), tetragonal In (space group I4/mmm) and trigonal Te (space group P3_121).", "Holding 4f in the core can leave false steps in formation energy against La and Lu, which keep it in the valence. We haven't measured them in rev-vdW-DF2. A frozen 4f shell overstates the lanthanides' contraction. In our r²SCAN tests against measured cells, insulators' volumes were typically 2% too large with Pr or Nd and 1 to 2% too small with Dy to Tm, against 0.5% too large with Y, La or Lu. Sm's empty 4f level may really lie below the conduction band, and narrow the gap.", "Magnetism: no moments survive from a start with parallel spins. Sm's 4f moment is left out, since its 4f electrons are held in the core.", "Band gap (rev-vdW-DF2): 0.55 eV, direct, at Γ. Spin–orbit coupling, which is left out, may narrow or close this gap. In our tests on 257 tellurides, pooled over methods from PBE and r²SCAN to hybrids and G₀W₀, it took 0.2 eV off the gap in the median, and up to 0.6."]}, "run_times": {"this_calculation": ["The learned potential PET-OMat, first guess at the structure, which DFT may not use (18 atoms): 9 s on 4 vCPUs (AMD EPYC).", "VASP, rev-vdW-DF2 single point, 2 runs (18 atoms): 1.8 min (10 k-points, spin-polarised, light settings) and 4.9 min (80 k-points) on 32 vCPUs (AMD EPYC).", "The learned potential PET-OMat, finite-difference Hessian to precondition DFT's relaxation, 2 runs (18 atoms): 8 to 11 s each on 4 vCPUs (AMD EPYC).", "VASP, rev-vdW-DF2 relaxation, 2 runs (18 atoms): 4.9 min (20 k-points, 4 steps) and 6.0 min (40 k-points, 3 steps) on 32 vCPUs.", "VASP, rev-vdW-DF2 single point with band energies (18 atoms, 40 k-points, bands at 82 k-points): 7.1 min on 32 vCPUs (Intel Xeon).", "Together these used 13 vCPU-hours."]}}